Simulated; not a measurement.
{"material": "amorphous Dy₀.₇Al₀.₃O₁.₅ on 4H-SiC", "family": "amorphous insulators on GaN and silicon carbide", "design": {"channel": "4H-SiC", "host": "Dy", "guest": "Al", "share": 0.3, "nitrogen": 0}, "what": "one cell of amorphous Dy₀.₇Al₀.₃O₁.₅", "formula": "Al12Dy28O60", "method": "Quenched from the melt with the learned potential PET-MAD, which also gave the vibrations, and relaxed with its cell in r²SCAN (our DFT code). The gap with vibrations is from one snapshot, so its difference from the gap at rest is noisy. A gap is at Γ. It passes over one filled level for every 20 anions, and up to as many empty ones that are spread over fewer than ten atoms. The optical permittivity is from r²SCAN in VASP.", "check_against_measurements": {"summary": "Barriers for holes were compared with 18 photoemission values from three groups, mostly of simple oxides on GaN. A change of insulator within one group's values was 0.63 eV off, against 1.03 eV for predicting no change, but among the metal oxides alone it was hardly better than predicting no change. Barriers for electrons failed the same check (1.6 eV off, no better than no change), and oxynitrides, the interface's own dipole and the other properties are unchecked.", "properties": {"barrier for holes": {"bar": "missed, with an error in a change of 0.63 eV, where 0.5 was allowed and predicting no change gives 1.03", "least_change_taken_as_resolved": "0.65 eV"}}, "failed": {"barrier for electrons": "an error in a change of 1.63 eV, against a bar of 0.50 and 1.60 for predicting no change"}}, "known_limit": "Against 12 measured cases on GaN and SiC, ten of this method's conduction edges were within about 0.8 eV, as often high as low. MgO's was about 3 eV too low, and that of an oxide of Al and Ti 1.5 eV too high. So a change in the barrier for electrons between insulators was no better than predicting none. Where our DFT code holds a lanthanide's 4f shell in the core, it uses pslibrary's PAW files with an added f projector. That projector was set by agreement with VASP, so a repeat in VASP isn't wholly independent.", "caveats": ["The learned potential treated Dy as Y. DFT has Dy with its 4f shell in the core, so the edges leave out any 4f levels.", "By our own rule, a cell is partly crystallised if its cations' strongest Bragg peak is over half a perfect crystal's. Glassy ones have 0.15 to 0.4 of it, and some lie between.", "The hybrid's gaps of these glasses can miss those of real films by about 2 eV either way. Silica's is 9.9 eV against a measured 8.9 (Afanas'ev and Stesmans, 2000), and MgO's barriers on GaN are 2.3 eV for holes and 0.1 for electrons, against a measured 1.2 and 2.8 (Supardan and colleagues, 2019)."], "quench_ps": 13.8, "partly_crystallised": false, "density_g_cm3": 7.118, "optical_permittivity_zz": 3.582, "gap_ev": {"r2scan": 4.144, "hse06": 5.165, "dielectric_dependent_pbe0": 6.172, "dielectric_dependent_pbe0_with_vibrations": 5.899}, "cations": {"Al": {"anions_around": 4.5, "median_bond_angstrom": 1.802}, "Dy": {"anions_around": 6.821, "median_bond_angstrom": 2.309}}, "largest_force_left_ev_angstrom": 0.048, "structure_from_learned_potential": {"lattice_angstrom": [[11.217, 0.0, 0.0], [0.0, 11.217, 0.0], [0.0, 0.0, 11.217]], "sites_fractional": [["O", 0.0432, 0.3005, 0.9209], ["Al", 0.9925, 0.9718, 0.4273], ["Dy", 0.7334, 0.0724, 0.4478], ["Al", 0.986, 0.1576, 0.9359], ["O", 0.0508, 0.8475, 0.7923], ["O", 0.0645, 0.0944, 0.3569], ["O", 0.6748, 0.108, 0.9841], ["Al", 0.167, 0.6943, 0.1122], ["Al", 0.4343, 0.8504, 0.1893], ["Dy", 0.4732, 0.1127, 0.6162], ["O", 0.7791, 0.9405, 0.7948], ["O", 0.0472, 0.773, 0.0427], ["Dy", 0.2206, 0.7432, 0.3672], ["Dy", 0.7145, 0.8328, 0.6391], ["O", 0.8478, 0.2516, 0.1611], ["O", 0.7516, 0.703, 0.8419], ["O", 0.9943, 0.5652, 0.7234], ["O", 0.2855, 0.7908, 0.1645], ["Dy", 0.3945, 0.3641, 0.4572], ["O", 0.3069, 0.2248, 0.605], ["Dy", 0.9545, 0.0213, 0.7101], ["Al", 0.4966, 0.0918, 0.3009], ["O", 0.7991, 0.8667, 0.0756], ["O", 0.5011, 0.5456, 0.8148], ["O", 0.542, 0.3168, 0.6068], ["Dy", 0.9251, 0.3766, 0.7844], ["O", 0.3442, 0.9757, 0.6789], ["Dy", 0.7378, 0.5988, 0.4085], ["O", 0.5475, 0.0057, 0.8309], ["Dy", 0.4815, 0.1043, 0.9911], ["O", 0.533, 0.4388, 0.329], ["O", 0.0907, 0.9952, 0.5678], ["Dy", 0.21, 0.2124, 0.7763], ["O", 0.652, 0.1057, 0.2692], ["O", 0.5978, 0.7149, 0.5058], ["O", 0.4559, 0.1863, 0.1789], ["O", 0.2292, 0.6043, 0.0043], ["Dy", 0.0475, 0.2087, 0.2043], ["O", 0.0041, 0.3177, 0.3746], ["O", 0.3597, 0.4101, 0.1108], ["O", 0.4326, 0.9506, 0.3151], ["Dy", 0.4375, 0.3785, 0.7567], ["Dy", 0.1971, 0.8459, 0.6461], ["O", 0.8992, 0.5021, 0.5014], ["Dy", 0.3836, 0.6789, 0.9082], ["O", 0.5058, 0.7443, 0.2842], ["Al", 0.872, 0.364, 0.4346], ["O", 0.0398, 0.2484, 0.6686], ["O", 0.8385, 0.7155, 0.555], ["Al", 0.7127, 0.082, 0.8291], ["O", 0.5904, 0.9475, 0.5101], ["O", 0.0933, 0.6468, 0.2396], ["Dy", 0.1333, 0.2146, 0.4952], ["O", 0.0616, 0.409, 0.1539], ["O", 0.056, 0.8455, 0.3619], ["O", 0.861, 0.9692, 0.5465], ["O", 0.8818, 0.5157, 0.9491], ["O", 0.7865, 0.2639, 0.5198], ["O", 0.2436, 0.4058, 0.81], ["Dy", 0.4565, 0.6614, 0.6306], ["O", 0.5024, 0.9266, 0.074], ["O", 0.3817, 0.4915, 0.6042], ["O", 0.7311, 0.3873, 0.7595], ["O", 0.2852, 0.6866, 0.7305], ["O", 0.2546, 0.289, 0.3168], ["Dy", 0.7959, 0.0553, 0.1368], ["Dy", 0.1926, 0.5239, 0.6574], ["Dy", 0.6518, 0.8397, 0.9558], ["Dy", 0.1377, 0.468, 0.3283], ["O", 0.517, 0.7876, 0.7713], ["Al", 0.6898, 0.2896, 0.6435], ["Dy", 0.9391, 0.6925, 0.8751], ["O", 0.4018, 0.2049, 0.843], ["Al", 0.5019, 0.8317, 0.4259], ["O", 0.8593, 0.9748, 0.3147], ["Al", 0.4273, 0.9145, 0.7936], ["O", 0.6717, 0.1388, 0.6848], ["O", 0.2199, 0.2109, 0.0794], ["Al", 0.3243, 0.2724, 0.1778], ["Dy", 0.6719, 0.5351, 0.914], ["O", 0.5427, 0.6716, 0.0232], ["Dy", 0.1894, 0.409, 0.0048], ["O", 0.1839, 0.4111, 0.5061], ["O", 0.9919, 0.0661, 0.0629], ["O", 0.1095, 0.6736, 0.5376], ["O", 0.3084, 0.565, 0.3304], ["O", 0.4882, 0.1747, 0.4301], ["O", 0.3617, 0.7911, 0.5014], ["Dy", 0.8679, 0.4587, 0.1409], ["O", 0.8623, 0.1593, 0.8389], ["O", 0.8259, 0.6386, 0.2476], ["O", 0.6677, 0.4396, 0.0861], ["Dy", 0.1365, 0.9263, 0.9591], ["Dy", 0.9271, 0.7963, 0.2174], ["Al", 0.9618, 0.625, 0.5761], ["O", 0.3173, 0.8802, 0.9019], ["Dy", 0.6435, 0.3115, 0.2251], ["O", 0.7736, 0.4168, 0.3258], ["O", 0.0937, 0.0754, 0.85], ["Dy", 0.4589, 0.5609, 0.2032]]}, "structure_after_r2scan": {"lattice_angstrom": [[10.693, 0.056, 0.315], [0.056, 11.486, -0.238], [0.315, -0.238, 11.096]], "sites_fractional": [["O", 0.0359, 0.3069, 0.924], ["Al", 0.9887, 0.9643, 0.4266], ["Dy", 0.7197, 0.0916, 0.4605], ["Al", 0.9427, 0.1854, 0.9681], ["O", 0.0362, 0.8567, 0.7835], ["O", 0.0121, 0.0973, 0.3546], ["O", 0.6217, 0.1606, 0.9888], ["Al", 0.2075, 0.6676, 0.1216], ["Al", 0.5133, 0.8017, 0.182], ["Dy", 0.4565, 0.113, 0.6313], ["O", 0.7645, 0.9682, 0.8046], ["O", 0.1155, 0.7479, 0.0271], ["Dy", 0.2549, 0.7333, 0.3646], ["Dy", 0.7314, 0.845, 0.6322], ["O", 0.8556, 0.2582, 0.1076], ["O", 0.7586, 0.7101, 0.8221], ["O", 0.9809, 0.5681, 0.7103], ["O", 0.3412, 0.7518, 0.1667], ["Dy", 0.3808, 0.3507, 0.4685], ["O", 0.2847, 0.2107, 0.5883], ["Dy", 0.9367, 0.0551, 0.7126], ["Al", 0.509, 0.0629, 0.3006], ["O", 0.8744, 0.8424, 0.0274], ["O", 0.4888, 0.5706, 0.8309], ["O", 0.5187, 0.3102, 0.6164], ["Dy", 0.9142, 0.3851, 0.7909], ["O", 0.3217, 0.9752, 0.6953], ["Dy", 0.7391, 0.6251, 0.3847], ["O", 0.527, 0.031, 0.8289], ["Dy", 0.4161, 0.122, 0.9887], ["O", 0.4771, 0.3533, 0.282], ["O", 0.0869, 0.0101, 0.5624], ["Dy", 0.183, 0.2213, 0.7678], ["O", 0.6715, 0.1109, 0.2707], ["O", 0.6102, 0.7198, 0.5284], ["O", 0.4414, 0.1373, 0.1873], ["O", 0.2945, 0.5601, 0.0401], ["Dy", 0.0499, 0.2115, 0.2052], ["O", 0.9856, 0.3202, 0.3664], ["O", 0.404, 0.3519, 0.0727], ["O", 0.47, 0.9132, 0.3145], ["Dy", 0.4314, 0.3979, 0.7746], ["Dy", 0.1823, 0.8541, 0.6302], ["O", 0.9041, 0.5155, 0.4698], ["Dy", 0.3746, 0.7095, 0.9321], ["O", 0.5605, 0.7106, 0.3019], ["Al", 0.8449, 0.3803, 0.4179], ["O", 0.006, 0.2443, 0.6665], ["O", 0.8578, 0.7319, 0.5262], ["Al", 0.6819, 0.1089, 0.8392], ["O", 0.5949, 0.9441, 0.5272], ["O", 0.1121, 0.6445, 0.2469], ["Dy", 0.1078, 0.2124, 0.4885], ["O", 0.0691, 0.4136, 0.1589], ["O", 0.0913, 0.8528, 0.3637], ["O", 0.8539, 0.9794, 0.5434], ["O", 0.8785, 0.5267, 0.9438], ["O", 0.7685, 0.2849, 0.5137], ["O", 0.2246, 0.4157, 0.8071], ["Dy", 0.4593, 0.6701, 0.653], ["O", 0.6104, 0.9133, 0.1146], ["O", 0.3899, 0.5002, 0.6104], ["O", 0.7076, 0.4025, 0.7635], ["O", 0.2729, 0.7077, 0.7519], ["O", 0.2337, 0.2811, 0.3223], ["Dy", 0.7955, 0.0009, 0.1499], ["Dy", 0.191, 0.5381, 0.6636], ["Dy", 0.668, 0.8499, 0.9326], ["Dy", 0.121, 0.473, 0.348], ["O", 0.5103, 0.8049, 0.7986], ["Al", 0.6753, 0.2998, 0.647], ["Dy", 0.9487, 0.7015, 0.8792], ["O", 0.3739, 0.2208, 0.8312], ["Al", 0.521, 0.8254, 0.4393], ["O", 0.8574, 0.9232, 0.3058], ["Al", 0.4118, 0.9283, 0.8073], ["O", 0.6722, 0.1513, 0.6819], ["O", 0.2307, 0.2049, 0.089], ["Al", 0.3497, 0.2674, 0.2027], ["Dy", 0.6696, 0.5554, 0.9154], ["O", 0.5523, 0.7006, 0.0374], ["Dy", 0.207, 0.3844, 0.0101], ["O", 0.1731, 0.4076, 0.5217], ["O", 0.9812, 0.0688, 0.0699], ["O", 0.1213, 0.6651, 0.5259], ["O", 0.3169, 0.5432, 0.3303], ["O", 0.4986, 0.1399, 0.4408], ["O", 0.3708, 0.7869, 0.5141], ["Dy", 0.8669, 0.4623, 0.1309], ["O", 0.8334, 0.1859, 0.8542], ["O", 0.8474, 0.6395, 0.2208], ["O", 0.653, 0.4564, 0.0818], ["Dy", 0.1015, 0.9379, 0.9548], ["Dy", 0.9689, 0.7806, 0.2096], ["Al", 0.9619, 0.6266, 0.5636], ["O", 0.3189, 0.9284, 0.944], ["Dy", 0.637, 0.2755, 0.1538], ["O", 0.7472, 0.4327, 0.3106], ["O", 0.0692, 0.0895, 0.8539], ["Dy", 0.4598, 0.5199, 0.179]]}, "run_times": ["r²SCAN and HSE06 on the channel's crystal in our DFT code (8 atoms): 8 s on 16 vCPUs (Intel Xeon).", "melt, quench and vibrations of the glass with PET-MAD, 6 runs (100 atoms): 2,122 to 2,897 s each on 4 vCPUs (AMD EPYC).", "r²SCAN relaxation of the glass in our DFT code, 6 runs (100 atoms): 100 to 454 s each on 16 vCPUs (AMD EPYC, Intel Xeon).", "levels of the glass in our DFT code, once with HSE06 and twice with dielectric-dependent PBE0, 6 runs (100 atoms): 165 to 415 s each on 16 vCPUs (AMD EPYC, Intel Xeon).", "melt and quench of the insulator on the channel with PET-MAD, 10 runs (280 atoms): 1,299 to 1,603 s each on 16 vCPUs (AMD EPYC).", "r²SCAN relaxation of the stack in our DFT code, 10 runs (376 atoms): 201 to 516 s each on 16 vCPUs (AMD EPYC, Intel Xeon)."]}